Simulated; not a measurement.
{"formula": "MgNiP2O7", "space_group": "P-1", "property": "refractive index and optical absorption", "method": {"name": "r²SCAN+U by independent particles, moved to HSE06's gap, without excitons, local fields, phonons or spin–orbit coupling", "program": "dft", "known_error": "We have no test on magnets, and in our tests on 54 other crystals with direct gaps over 1.2 eV, it missed the refractive index measured below the gap by 3% on average."}, "notes": ["In a magnet one shift for all transitions is crude, and those within an ion's own shell, which colour many such crystals, are missing.", "The onsets share the error of HSE06's gap. In our tests on 44 magnetic insulators of 3d metals, HSE06 missed the measured gap, mostly an edge of absorption, by 0.7 eV on average, and was usually too wide.", "The remaining notes are on the crystal's structure and ground state.", "In our tests on oxides of divalent Mn or Ni, the gap in r²SCAN with a U was mostly too narrow, by up to 1.8 eV.", "r²SCAN+U can choose the wrong magnetic order, or give one to a crystal that really has none."], "values": {"refractive_index_at_long_wavelengths": 1.66, "electronic_permittivity": 2.76, "refractive_index_at_589_nm": 1.68, "refractive_index_at_589_nm_by_polarisation": {"at 26° from c": 1.66, "at 44° from b": 1.68, "at 32° from a": 1.69}, "birefringence_at_long_wavelengths": 0.028, "birefringence_at_589_nm": 0.029, "abbe_number": 68, "onset_of_direct_absorption_at_1_per_μm_eV": 5.46, "onset_above_band_gap_eV": 0.34, "onset_of_direct_absorption_at_10_per_μm_eV": 6.63, "direct_absorption_at_589_nm_per_μm": 0, "efficiency_of_an_ideal_solar_cell_0.5_μm_thick_by_direct_absorption_percent": 0.0}, "structure": {"cell": {"a": 6.217, "b": 6.414, "c": 6.775, "alpha": 80.74, "beta": 65.23, "gamma": 80.4}, "sites": [["Mg", "2i", 0.206, 0.1472, 0.365], ["Ni", "2i", 0.407, 0.3204, 0.6954], ["P", "2i", 0.141, 0.6265, 0.1996], ["P", "2i", 0.2642, 0.8324, 0.7483], ["O", "2i", 0.096, 0.9293, 0.6409], ["O", "2i", 0.0992, 0.7618, 0.9915], ["O", "2i", 0.1145, 0.3468, 0.6238], ["O", "2i", 0.2277, 0.4005, 0.1428], ["O", "2i", 0.308, 0.7422, 0.24], ["O", "2i", 0.4199, 0.6371, 0.6424], ["O", "2i", 0.4326, 0.9871, 0.7384]], "relaxed_in": "r²SCAN+U (U = 2.4 eV on Ni)", "starting_structure": "a calculated one from the Materials Project"}, "ground_state": {"method": "r²SCAN+U", "program": "dft", "energy_above_hull_meV_per_atom": 34, "magnetic_order": "antiferromagnetic"}, "notes_on_the_results": {"notes": ["Every transition is moved up by 1.26 eV, which makes the least direct gap 5.13 eV, as in HSE06. That is also its band gap, to within 0.02 eV.", "The transition across r²SCAN+U's least direct gap is forbidden or nearly so: its Kane energy 2|p|²/m is under 0.01 eV. No transition at that point up to 3.0 eV higher has a mean Kane energy of 1 eV.", "Direct absorption that is under 1 per μm, but can still matter in a thick piece, begins at the least direct gap of 5.13 eV.", "Some polarisation reaches 1 per μm at 5.25 eV, and at 5.79 eV all of them do, a spread of 0.54 eV. The first polarisation lies at 51° from b and the last at 44° from b, 46° apart. In between, the strongest absorption falls back to 0.76 per μm, at 5.31 eV.", "Up to 12 eV, the mean ε₂, smoothed by 0.1 eV, has a peak of 0.58 at 6.8 eV.", "The remaining notes are on the crystal's structure and ground state.", "Another structure of this formula, one from the Materials Project in space group P-1 too but with its atoms arranged differently, lies 29 meV per atom below the crystal."]}, "run_times": {"this_property": ["HSE06 single point with band energies (44 atoms, 12 k-points, bands at 7 k-points, spin-polarised): 47 s on 16 vCPUs (AMD EPYC).", "r²SCAN+U single point with independent-particle optics (44 atoms, 90 k-points, 293 bands, k·p interpolation between the k-points, spin-polarised): 3.5 min on 16 vCPUs (AMD EPYC).", "r²SCAN+U single point with independent-particle optics (44 atoms, 90 k-points, 1 k-point for the optics, 89 empty bands, spin-polarised): 2.0 min on 16 vCPUs (AMD EPYC).", "Together these used 1.7 vCPU-hours."]}}